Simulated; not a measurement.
{"formula": "BiOF", "space_group": "P2_1/c", "property": "effective masses", "method": {"name": "r²SCAN without spin–orbit coupling or phonons, as the bare bands' conductivity masses, averaged over each edge's carriers at 300 K", "program": "The DFT code and BoltzTraP2 26.3.1", "known_error": "Without spin–orbit coupling, masses in compounds of Tl, Pb, Bi, Po or At can be far off, and in our tests on two lead chalcogenides were about four times the measured ones or more."}, "notes": ["A carrier's mass is the harmonic mean over directions.", "The distance to the next band is the least at one k-point, among the states within 0.1 eV of the edge.", "Spin–orbit coupling on its heavy atoms can change the masses markedly.", "Coordinates of k are in the reciprocal axes of the conventional cell.", "The remaining notes are on the crystal's structure and ground state.", "With spin–orbit coupling a gap in r²SCAN is usually too narrow, so it needn't be nearer the real one than the gap without."], "caution": "The crystal's structure or ground state is in some doubt; see the notes after the results.", "values": {"electron_mass_mₑ": 0.84, "electron_masses_by_direction_mₑ": {"at 13° from [101]": 0.54, "along b": 0.87, "at 12° from [10−1]": 1.8}, "electron_density_of_states_mass_mₑ": 1.1, "effective_density_of_conduction_states_at_300_K_per_cm3": 3.1e+19, "conduction_bottom_at": "Γ", "distance_to_the_next_conduction_band_eV": 0.26, "hole_mass_mₑ": 2.4, "hole_masses_by_direction_mₑ": {"along b": 1.7, "at 13° from a": 2.2, "at 13° from the normal to the ab plane": 5.1}, "hole_density_of_states_mass_mₑ": 6.1, "effective_density_of_valence_states_at_300_K_per_cm3": 3.8e+20, "valence_top_at": "near k = (0, 0.13, 0.25)", "distance_to_the_next_valence_band_eV": 0.0}, "structure": {"cell": {"a": 5.757, "b": 5.926, "c": 5.933, "beta": 95.8}, "sites": [["Bi", "4e", 0.2403, 0.0436, 0.1965], ["O", "4e", 0.0744, 0.1712, 0.8751], ["F", "4e", 0.4415, 0.7332, 0.4759]], "relaxed_in": "r²SCAN", "starting_structure": "a calculated one from the Alexandria database"}, "ground_state": {"method": "r²SCAN", "program": "dft", "energy_above_hull_meV_per_atom": 30, "magnetic_order": "none"}, "notes_on_the_results": {"notes": ["The remaining notes are on the crystal's structure and ground state.", "The crystal lies 30 meV per atom above another structure of this formula, one built by analogy with a form of ScOF, in space group Pbcm.", "Another structure of this formula, a measured one (COD 1008842) in space group P4/nmm, lies 28 meV per atom below the crystal.", "Without spin–orbit coupling, a wide gap in r²SCAN of an oxide of Bi is typically within about 10% of the measured edge of absorption."]}, "run_times": {"this_property": ["r²SCAN single point with band energies, 5 runs (12 atoms, 48 k-points): from 7 s (bands at 262 k-points) to 13 s (bands at 320 k-points) on 16 vCPUs, summing to 49 s.", "r²SCAN single point with band energies (12 atoms, 48 k-points, bands at 2 k-points): 8 s on 4 vCPUs (Intel Xeon).", "BoltzTraP2, band interpolation and Boltzmann transport (12 atoms, 5 bands, 593 irreducible k-points): 6 s on 4 vCPUs (Intel Xeon).", "Together these used 14 vCPU-minutes."]}}